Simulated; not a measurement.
{"formula": "Y4SbAs2P", "space_group": "P2/m", "property": "electric field gradients and quadrupole couplings", "method": {"name": "r²SCAN+rVV10", "program": "dft", "known_error": "In our tests on 74 crystals, 83 quadrupole couplings of various elements lay typically 10% from the measured ones, and within 25% four times in five, though small ones can be far off."}, "notes": ["The gradients are for atoms at rest. Vzz is the tensor's principal value of largest size. A coupling is the size of eQVzz/h, for the isotope's tabulated quadrupole moment Q (Stone, IAEA, INDC(NDS)-0833, 2021). A site's number counts its element's sites in the structure's order.", "Spin–orbit coupling is left out, which can move the gradients at and beside Sb. In our tests it moved some heavy elements' by next to nothing, and Bi's in Bi₂Se₃ by over half."], "caution": "Some of these results are doubtful; see the notes after them.", "values": {"sites": {"Y1": {"Vzz_1e21_V_per_m2": -0.86, "asymmetry": 0.0}, "Y2": {"Vzz_1e21_V_per_m2": 1.02, "asymmetry": 0.11}, "Sb": {"Vzz_1e21_V_per_m2": -1.08, "asymmetry": 0.85, "isotope": "121Sb", "quadrupole_coupling_size_MHz": 14.2, "highest_NQR_line_MHz": 3.85}, "As1": {"Vzz_1e21_V_per_m2": 0.76, "asymmetry": 0.65, "Vzz_axis": "at 71° to its shortest bond (to Y)", "isotope": "75As", "quadrupole_coupling_size_MHz": 5.7, "highest_NQR_line_MHz": 3.05}, "As2": {"Vzz_1e21_V_per_m2": -0.61, "asymmetry": 0.87, "Vzz_axis": "at 53° to its shortest bond (to Y)", "isotope": "75As", "quadrupole_coupling_size_MHz": 4.61, "highest_NQR_line_MHz": 2.58}, "P": {"Vzz_1e21_V_per_m2": 0.3, "asymmetry": 0.81}}}, "structure": {"cell": {"a": 7.184, "b": 4.14, "c": 7.202, "beta": 109.41}, "sites": [["Y", "2m", 0.2511, 0, 0.7408], ["Y", "2n", 0.2587, 0.5, 0.2631], ["Sb", "1a", 0, 0, 0], ["As", "1e", 0.5, 0.5, 0], ["As", "1g", 0.5, 0, 0.5], ["P", "1f", 0, 0.5, 0.5]], "relaxed_in": "r²SCAN+rVV10", "starting_structure": "a calculated one from the Alexandria database"}, "ground_state": {"method": "r²SCAN+rVV10", "program": "dft", "energy_above_hull_meV_per_atom": 42, "magnetic_order": "none"}, "notes_on_the_results": {"notes": ["At As1, a coarser mesh of k-points changes the gradient by 8%.", "At As2, a coarser mesh of k-points changes the gradient by 9%.", "By Löwdin's projections, As1's p orbital along the axis of Vzz holds 1.36 electrons, and the two across it 1.37 each on average; As2's p orbital along the axis of Vzz holds 1.36 electrons, and the two across it 1.36 each on average. These counts move charge from anions to cations, so they compare only between sites with like neighbours, and to about 0.03 electron. In our tests an imbalance of under 0.2 electron followed the gradient poorly.", "At Y1, Y2, Sb and P, a coarser mesh of k-points may change the gradient by up to a quarter, or by 0.04 × 10²¹ V/m² where it is small.", "Where the asymmetry is near 1, Vzz's sign and axis say little."]}, "run_times": {"this_property": ["r²SCAN+rVV10 single point with electric field gradients, 2 runs (8 atoms): 20 s (972 k-points) and 36 s (1,920 k-points) on 16 vCPUs (AMD EPYC).", "r²SCAN+rVV10 single point (8 atoms, 420 k-points): 16 s on 16 vCPUs (AMD EPYC).", "Together these used 19 vCPU-minutes."]}}